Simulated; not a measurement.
{"formula": "C6H4CuN6O2", "space_group": "P2_1/m", "property": "magnetic ground state among collinear orders", "method": {"name": "r²SCAN+rVV10", "program": "dft", "known_error": "On insulators without a U in our tests, it told rightly whether a magnet has a net moment or is an antiferromagnet in 124 of 135, missed measured ordered moments by 0.4 μB on average, and gave an order to 9 of 22 that really have none. Its competing phases and elements may have used one too. Put on one zero, their energies agreed within 0.13 meV per atom in nine of ten, but about one magnetic run in fifty ended in another state."}, "notes": ["The moments are spins alone, and a site's is that within a sphere whose radius is about 0.4 of its atom's shortest bond.", "A label such as O2 counts that element's sites, in the structure's order.", "Without a U, the gap in r²SCAN+rVV10 of a compound with moments on an open d shell can be several times too narrow."], "caution": "Some of these results are doubtful; see the notes after them.", "values": {"magnetic_order": "antiferromagnetic", "kind_of_order_is_decided_in_this_method": true, "net_moment_μB_per_formula_unit": 0.0, "site_moments_μB": {"Cu": [0.66, -0.66], "O2": [0.06, -0.06], "N1": [0.05, -0.05], "N5": [0.06, -0.06]}, "list_of_orders": [{"order": "the ground state's order (spins opposed in none of the Cu–Cu pairs at 5.59 Å, all at 6.75 Å, half at 6.80 Å and half at 6.89 Å)", "energy_meV_per_magnetic_atom": -1.9}, {"order": "spins opposed in all of the Cu–Cu pairs at 5.59 Å, all at 6.75 Å, half at 6.80 Å and half at 6.89 Å", "energy_meV_per_magnetic_atom": -0.4}, {"order": "spins opposed in none of the Cu–Cu pairs at 5.59 Å, none at 6.75 Å, all at 6.80 Å and none at 6.89 Å", "energy_meV_per_magnetic_atom": 0.0}, {"order": "spins opposed in none of the Cu–Cu pairs at 5.59 Å, none at 6.75 Å, all at 6.80 Å and all at 6.89 Å", "energy_meV_per_magnetic_atom": 0.0}, {"order": "parallel spins", "energy_meV_per_magnetic_atom": 0}]}, "structure": {"cell": {"a": 5.594, "b": 6.753, "c": 11.638, "beta": 97.75}, "sites": [["Cu", "2e", 0.1129, 0.25, 0.2595], ["C", "2e", 0.5936, 0.25, 0.2067], ["C", "2e", 0.6599, 0.25, 0.3345], ["C", "4f", 0.0477, 0.6475, 0.166], ["C", "4f", 0.1791, 0.6474, 0.3618], ["O", "2e", 0.4934, 0.25, 0.3952], ["O", "2e", 0.8848, 0.25, 0.3736], ["N", "2e", 0.365, 0.25, 0.1567], ["N", "2e", 0.3704, 0.25, 0.0427], ["N", "2e", 0.5969, 0.25, 0.0244], ["N", "2e", 0.7415, 0.25, 0.1263], ["N", "4f", 0.1132, 0.547, 0.2635], ["H", "4f", -0.0079, 0.5647, 0.0876], ["H", "4f", 0.2329, 0.5641, 0.4403]], "relaxed_in": "r²SCAN+rVV10", "starting_structure": "a measured one from the Crystallography Open Database"}, "ground_state": {"method": "r²SCAN+rVV10", "program": "dft", "energy_above_hull_meV_per_atom": 302}, "notes_on_the_results": {"notes": ["By their coarse meshes of k-points, the list's energies can be several meV off.", "Spins are parallel out to 5.59 Å, and opposed in all of the Cu–Cu pairs at 6.75 Å and in half at 6.80 Å. The spins form (010) layers 3.4 Å apart, two up and two down.", "This is the lowest state found from 11 collinear starts. The list's distances and energies, per Cu, are from rougher runs with fewer k-points, on the structure relaxed from parallel spins. With the two compared states relaxed and with the full k-points, this state lies 1.9 meV per Cu below parallel spins. The list leaves out further states, from 0.0 up."]}}